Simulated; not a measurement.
{"formula": "Cu4Au4Ga", "space_group": "I4/mmm", "property": "relaxed structure and formation energy", "method": {"name": "r²SCAN", "program": "dft", "known_error": "On alloys and other crystals with few anions or none in our tests, it missed measured formation enthalpies by 0.05 eV per atom and volumes by 1.5% on average. Its competing phases and elements may have used any of our builds. Put on one zero, their energies agreed within 0.13 meV per atom in nine of ten, but about one magnetic run in fifty ended in another state."}, "notes": ["A learned potential took the relaxation's first steps, and DFT finished it. No distortion of lower symmetry was looked for, except any that an order of spins or orbitals brings, so the crystal may be unstable against one.", "The values with spin–orbit coupling rest on a further run, with no atom moved. All the others leave it out.", "The hull is built from a list of measured and predicted phases of these elements, in the same method. Most of those were relaxed by a learned potential and then loosely by DFT, which in a few left the potential's cell as it was.", "In our tests the cohesive energies of 22 transition metals missed by 0.4 eV per atom on average, and a compound carries its elements' errors in proportion.", "The states at the Fermi level are averaged over about 0.1 eV.", "The formation energy is relative to fcc Cu, fcc Au and α-Ga.", "Our list of phases has no other structure of this formula, so none was compared."], "values": {"formation_energy_eV_per_atom": -0.029, "energy_above_hull_meV_per_atom": 59, "cohesive_energy_eV_per_atom": 3.6, "band_gap_eV": 0.0, "states_at_fermi_level_per_eV_per_atom": 0.3, "unenhanced_sommerfeld_coefficient_mJ_per_K2_per_mol_of_atoms": 0.7, "density_g_per_cm3": 13.93, "volume_Å3_per_atom": 14.73, "magnetic_order": "none", "formation_energy_with_spin_orbit_eV_per_atom": -0.039, "band_gap_with_spin_orbit_eV": 0.0, "states_at_fermi_level_with_spin_orbit_per_eV_per_atom": 0.31, "dimensions_of_bonding": 3, "is_polar": false, "nearest_neighbours_Å": {"Cu–Cu": 2.54, "Au–Ga": 2.68}, "neighbours": {"Cu": "5 Cu (4 at 2.54 and 1 at 2.59 Å), 6 Au (4 at 2.78 and 2 at 2.91 Å) and 1 Ga at 3.05 Å [cuboctahedron]", "Au": "2 Ga at 2.68 Å, 4 Au (2 at 2.74 and 2 at 2.86 Å) and 6 Cu (4 at 2.78 and 2 at 2.91 Å) [cuboctahedron]", "Ga": "8 Au at 2.68 Å and 4 Cu at 3.05 Å [cuboctahedron]"}, "shortest_distances_of_other_pairs_Å": {"Ga–Ga": 3.52}, "lowest_mixture_of_other_formulas": [{"formula": "CuAu", "space_group": "P4/mmm", "share_of_atoms": 0.556, "formation_energy_eV_per_atom": -0.055, "structure_is_from": "the Materials Project"}, {"formula": "Cu3Au", "space_group": "Pm-3m", "share_of_atoms": 0.222, "formation_energy_eV_per_atom": -0.041, "structure_is_from": "the Materials Project"}, {"formula": "AuGa", "space_group": "Pnma", "share_of_atoms": 0.222, "formation_energy_eV_per_atom": -0.219, "structure_is_from": "the Materials Project"}], "energy_above_that_mixture_meV_per_atom": 59}, "structure": {"cell": {"a": 8.681, "c": 3.518}, "sites": [["Cu", "8i", 0.3509, 0, 0], ["Au", "8h", 0.3354, 0.3354, 0], ["Ga", "2a", 0, 0, 0]], "relaxed_in": "r²SCAN", "before_relaxation": {"source": "a calculated one from the Alexandria database", "space_group": "I4/mmm", "cell": {"a": 8.439, "c": 3.877}, "sites": [["Cu", "8i", 0.3485, 0, 0], ["Au", "8h", 0.3328, 0.3328, 0], ["Ga", "2a", 0, 0, 0]]}}, "notes_on_the_results": {"notes": ["No lower state came from starting with parallel spins."]}, "run_times": {"relaxation_and_ground_state": ["The learned potential PET-MAD, first guess at the structure, which DFT may not use (9 atoms): 13 s on 4 vCPUs (AMD EPYC).", "r²SCAN single point, 5 runs (9 atoms): from 8 s (81 k-points, spin-polarised) to 14 s (648 k-points) on 4 vCPUs (AMD EPYC), summing to 53 s.", "r²SCAN relaxation (9 atoms, 320 k-points, 7 steps): 16 s on 4 vCPUs (AMD EPYC).", "r²SCAN relaxation (9 atoms, 648 k-points, 10 steps): 14 s on 16 vCPUs (Intel Xeon).", "r²SCAN single point with band energies (9 atoms, 375 k-points, bands at 159 k-points): 12 s on 16 vCPUs (AMD EPYC).", "r²SCAN single point with density of states (9 atoms, 192 k-points, 1,536-point k-mesh for the density of states): 18 s on 4 vCPUs (AMD EPYC).", "r²SCAN+SOC single point with density of states (9 atoms, 192 k-points, 1,536-point k-mesh for the density of states): 27 s on 16 vCPUs (AMD EPYC).", "Together these used 21 vCPU-minutes."]}}